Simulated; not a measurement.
{"formula": "C16H10AuN6NaS6", "space_group": "P2_1/c", "property": "orbital make-up of the electronic states", "method": {"name": "r²SCAN+rVV10, with Löwdin's projections of the states", "program": "our DFT code", "known_error": "In our tests on 61 crystals, our DFT code and VASP agreed within 0.05 eV on a centre and 1 point on a share nine times in ten, but another choice of orbitals often changes a share by 10 to 60% of itself, and typically moves a centre by 0.1 eV, or by 0.3 for an early metal's d and 0.7 for a metal's p."}, "notes": ["Our DFT code projects the states on free atoms' orbitals, made orthogonal by Löwdin's method, and our own script averages over energy, so counts and shares are approximate.", "A shell's centre is the mean energy of the middle 80% of its filled states, over all its element's atoms, and its marks are the means around their 10% and 90% points. Its count includes its share of the bonds, so a formally empty shell has one too.", "What a shell has below the lowest energy that is counted, as in the 2s bands of N, O and F, is left out, so its count can be short.", "Energies are from the valence-band top, and states are counted down to −12 eV. A shell may have gaps between its marks, so its centre is a mean and needn't be a level. Weight in a distant band can pull a mark far out, and the centre too.", "The shares of the highest filled and the lowest empty state are means over any states that are degenerate with them. Those within 0.3 eV can differ, since a flatter band nearby can outweigh that state.", "The rest of the states lies in shells that aren't named, such as most elements' outer s, or in no orbital, as between the atoms. Most metals' empty p shells aren't projected on, so their neighbours' counts and shares take in part of that weight.", "These states are calculated without spin–orbit coupling, which would split Au 5d.", "The remaining notes are on the crystal's structure and ground state.", "The gap in r²SCAN+rVV10 is typically 20 to 30% too narrow, by our tests."], "values": {"filled_shells": {"Au 5d": {"electrons_per_atom": 9.1, "centre_eV": -5.02, "lower_mark_eV": -7.0, "upper_mark_eV": -3.2}, "C 2p": {"electrons_per_atom": 2.7, "centre_eV": -5.87, "lower_mark_eV": -9.8, "upper_mark_eV": -2.2}, "N 2p": {"electrons_per_atom": 3.6, "centre_eV": -4.45, "lower_mark_eV": -8.5, "upper_mark_eV": -2.6}, "H 1s": {"electrons_per_atom": 0.6, "centre_eV": -6.57, "lower_mark_eV": -9.2, "upper_mark_eV": -3.6}, "S 3p": {"electrons_per_atom": 3.9, "centre_eV": -3.54, "lower_mark_eV": -7.6, "upper_mark_eV": -0.6}}, "shares_within_0.3_eV_of_the_valence_band_top_percent": {"S 3p": 67, "C 2p": 22, "Au 5d": 5, "N 2p": 4, "the rest": 1}, "shares_within_0.3_eV_of_the_conduction_band_bottom_percent": {"S 3p": 42, "C 2p": 21, "N 2p": 21, "Au 5d": 10, "the rest": 6}, "shares_of_the_highest_filled_state_percent": {"S 3p": 69, "C 2p": 22, "Au 5d": 5, "N 2p": 3, "the rest": 1}, "shares_of_the_lowest_empty_state_percent": {"C 2p": 37, "N 2p": 34, "S 3p": 25, "the rest": 5}}, "structure": {"cell": {"a": 12.93, "b": 10.152, "c": 8.296, "beta": 104.72}, "sites": [["Na", "2a", 0, 0, 0], ["Au", "2d", 0.5, 0, 0.5], ["C", "4e", 0.1082, 0.0677, 0.6538], ["C", "4e", 0.1102, 0.1904, 0.5681], ["C", "4e", 0.1915, 0.5235, 0.1658], ["C", "4e", 0.1949, 0.2212, 0.4979], ["C", "4e", 0.2758, 0.5552, 0.5819], ["C", "4e", 0.274, 0.0075, 0.5939], ["C", "4e", 0.2766, 0.1314, 0.5116], ["C", "4e", 0.3827, 0.5445, 0.5605], ["N", "4e", 0.022, 0.0558, 0.7165], ["N", "4e", 0.0253, 0.2327, 0.0673], ["N", "4e", 0.1891, 0.561, 0.5947], ["H", "4e", 0.1903, 0.6174, 0.2274], ["H", "4e", 0.197, 0.1849, 0.937], ["H", "4e", 0.3856, 0.5858, 0.4398], ["H", "4e", 0.406, 0.0593, 0.0663], ["H", "4e", 0.4387, 0.5984, 0.6593], ["S", "4e", 0.0482, 0.6885, 0.8345], ["S", "4e", 0.3736, 0.6106, 0.1031], ["S", "4e", 0.3827, 0.1751, 0.4272]], "relaxed_in": "r²SCAN+rVV10", "starting_structure": "a measured one from the Crystallography Open Database"}, "ground_state": {"method": "r²SCAN+rVV10", "program": "our DFT code", "energy_above_hull_meV_per_atom": 224, "magnetic_order": "none"}, "run_times": {"this_property": ["Our DFT code, r²SCAN+rVV10 single point with density of states (80 atoms, 3×3×3 k-mesh, 210-point k-mesh for the density of states): 4.3 min on 16 vCPUs (AMD EPYC)."]}}